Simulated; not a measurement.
{"formula": "Li2CdSiO4", "space_group": "Pmn2_1", "property": "relaxed structure and formation energy", "method": {"name": "r²SCAN", "program": "dft", "known_error": "On oxides and halides in our tests, it missed measured formation enthalpies by 0.07 eV per atom and volumes by 1% on average. Its competing phases and elements may have used one too. Put on one zero, their energies agreed within 0.13 meV per atom in nine of ten, but about one magnetic run in fifty ended in another state."}, "notes": ["A learned potential took the relaxation's first steps, and DFT finished it. No distortion of lower symmetry was looked for, except any that an order of spins or orbitals brings, so the crystal may be unstable against one.", "The hull is built from a list of measured and predicted phases of these elements, in the same method. Most of those were relaxed by a learned potential and then loosely by DFT, which in a few left the potential's cell as it was.", "A label such as O1 counts that element's sites, in the structure's order.", "The formation energy is relative to bcc Li, hcp Cd, diamond Si and O₂ molecules.", "The gap in r²SCAN is typically 20 to 30% too narrow, by our tests."], "caution": "Some of these results are doubtful; see the notes after them.", "values": {"formation_energy_eV_per_atom": -2.391, "energy_above_hull_meV_per_atom": 0, "cohesive_energy_eV_per_atom": 4.92, "band_gap_eV": 3.48, "gap_is_direct": false, "least_direct_gap_eV": 3.74, "density_g_per_cm3": 4.15, "volume_Å3_per_atom": 10.92, "magnetic_order": "none", "dimensions_of_bonding": 3, "is_polar": true, "nearest_neighbours_Å": {"Si–O": 1.64, "Li–O": 1.94, "Cd–O": 2.17}, "neighbours": {"Li": "4 O at 1.94 to 2.02 Å [LiO₄ tetrahedron, angles 107 to 115°]", "Cd": "5 O (2 at 2.17, 2 at 2.23 and 1 at 2.86 Å) [1 more O at 3.36 Å]", "Si": "4 O (3 at 1.64 and 1 at 1.65 Å) [SiO₄ tetrahedron]", "O1": "1 Si at 1.65 Å, 2 Li at 2.02 Å and 2 Cd at 2.23 and 2.86 Å", "O2": "1 Si at 1.64 Å, 2 Li at 1.95 Å and 1 Cd at 2.23 Å", "O3": "1 Si at 1.64 Å, 2 Li at 1.94 and 1.96 Å and 1 Cd at 2.17 Å"}, "shortest_distances_of_other_pairs_Å": {"Li–Si": 3.04, "Li–Cd": 3.09, "Li–Li": 3.11, "Cd–Si": 3.14}, "lowest_mixture_of_other_formulas": [{"formula": "Li2SiO3", "space_group": "Cmc2_1", "share_of_atoms": 0.75, "formation_energy_eV_per_atom": -2.734, "structure_is_from": "the Materials Project"}, {"formula": "CdO", "space_group": "Fm-3m", "share_of_atoms": 0.25, "formation_energy_eV_per_atom": -1.257, "structure_is_from": "the Materials Project"}], "energy_above_that_mixture_meV_per_atom": -26}, "measured": ["Measured on Li2CdSiO4 (Pnma): volume 11.11 Å³/atom (diffraction)."], "structure": {"cell": {"a": 6.505, "b": 5.323, "c": 5.043}, "sites": [["Li", "4b", 0.2495, 0.1703, 0], ["Cd", "2a", 0, 0.3226, 0.4962], ["Si", "2a", 0, 0.6871, 0.0071], ["O", "2a", 0, 0.3854, 0.9329], ["O", "2a", 0, 0.7112, 0.3305], ["O", "4b", 0.2024, 0.8272, 0.8831]], "relaxed_in": "r²SCAN", "before_relaxation": {"source": "a calculated one from the Materials Cloud three-dimensional crystals database, as copied in the data set Massive Atomic Diversity", "space_group": "Pmn2_1", "cell": {"a": 6.462, "b": 5.354, "c": 5.06}, "sites": [["Li", "4b", 0.2493, 0.1694, 0], ["Cd", "2a", 0, 0.3274, 0.4974], ["Si", "2a", 0, 0.686, 0.0064], ["O", "2a", 0, 0.3846, 0.9312], ["O", "2a", 0, 0.7102, 0.3307], ["O", "4b", 0.2043, 0.828, 0.8822]]}}, "notes_on_the_results": {"notes": ["Through its 4 O, Li shares an edge with 1 Cd, and corners with 4 Li (Li–O–Li 106 to 114°), 3 Cd and 4 Si. Through its 5 O, Cd shares edges with 2 Li and 1 Si, and corners with 6 Li, 2 Cd (Cd–O–Cd 165°) and 3 Si. Through its 4 O, Si shares an edge with 1 Cd, and corners with 8 Li and 3 Cd.", "Another structure of this formula, one from the Materials Project in space group Pnma, is level with the crystal, and has nearly the same volume.", "No moments survive from a start with parallel spins.", "The band gap is indirect, from the zone-boundary point k = (0.5, 0, 0.5) to Γ. The least direct gap lies at Γ. Here k is in the reciprocal axes of the conventional cell."]}, "run_times": {"relaxation_and_ground_state": ["r²SCAN single point, 2 runs (16 atoms): 14 s (72 k-points, spin-polarised) and 15 s (200 k-points) on 4 vCPUs (AMD EPYC).", "r²SCAN relaxation (16 atoms, 72 k-points, 5 steps): 13 s on 4 vCPUs (AMD EPYC).", "r²SCAN single point with band energies (16 atoms, 72 k-points, bands at 94 k-points): 10 s on 16 vCPUs (AMD EPYC).", "r²SCAN single point with band energies (16 atoms, 72 k-points, bands at 15 k-points): 14 s on 4 vCPUs (AMD EPYC).", "Together these used 6.4 vCPU-minutes."]}}